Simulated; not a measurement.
{"formula": "AgGaSe2", "space_group": "I-42d", "property": "point defect", "of": {"defect": "interstitial Ag"}, "method": {"name": "r²SCAN+rVV10 supercell at one k-point, searched from several starting structures in PBEsol, corrected for its size, and set against HSE06's band edges", "program": "VASP 6.6.1, with our DFT code for the band edges and the permittivity, and pydefect 0.10.1 for the correction"}, "notes": ["Charges from +3 to −1 were calculated, in a supercell of 48 atoms whose images lie 10.9 Å apart. There, at one mean-value k-point, away from Γ, VASP relaxed nine defect structures with PBEsol, and then, with r²SCAN+rVV10, the best at each charge that the defect held. A relaxation stops, often at its first step in the second functional, once it is predicted to gain under 4 meV more in the first or 8 meV in the second, and that gain is counted. One that runs out of steps may have up to 50 meV left. The size correction (after Kumagai and Oba) uses a static permittivity of 10.4.", "Where Ag has a partly filled d or f shell, its levels are less sure, since r²SCAN misplaces such a shell.", "Only its likeliest places were calculated, so a lower one may have been missed. Only the nearest neighbours are listed, so longer bonds may be left out.", "The remaining notes are on the crystal's structure and ground state.", "r²SCAN+rVV10 puts Cu's and Ag's filled d levels too high, so such a compound's gap is typically 0.6 to 1.1 eV too narrow, and can close."], "structure": {"cell": {"a": 5.989, "c": 10.916}, "sites": [["Ag", "4a", 0, 0, 0], ["Ga", "4b", 0, 0, 0.5], ["Se", "8d", 0.2813, 0.25, 0.125]], "relaxed_in": "r²SCAN+rVV10", "starting_structure": "a calculated one from the Open Quantum Materials Database"}, "values": {"host_band_gap_eV": 1.44, "stable_charges": [1, 0], "transition_levels": [{"charges": "+1/0", "above_valence_band_eV": 1.42, "below_conduction_band_eV": 0.01, "kind": "shallow donor"}], "formation_energy_with_fermi_level_at_valence_band_top_eV": {"+1": 0.36, "0": 1.79}, "formation_energy_with_fermi_level_in_mid_gap_eV": 1.08, "growth_for_these_energies": {"favours_the_defect": "most", "chemical_potentials_from_elements_at_0_K_eV": {"Ag": 0.0}, "in_equilibrium_with": ["elemental Ag"]}, "opposite_growth": {"chemical_potentials_from_elements_at_0_K_eV": {"Ag": -0.32}, "in_equilibrium_with": ["elemental Se", "solid Ga₂Se₃ from the Materials Project"], "adds_to_formation_energy_eV": 0.32}}, "ground_state": {"method": "r²SCAN+rVV10", "program": "our DFT code", "energy_above_hull_meV_per_atom": 0, "magnetic_order": "none"}, "notes_on_the_results": {"notes": ["Aligned by the mean electrostatic potential, HSE06's valence-band top lies 0.35 eV below r²SCAN+rVV10's, and its conduction-band bottom 0.27 eV above r²SCAN+rVV10's, whose gap is 0.82 eV with the supercell's settings. Unless it is said below, a deep level stays put while those edges move, so its depth changes by that edge's shift.", "The level (+1/0) is shallow: no deeper state of its electron was found by a search that began in PBEsol, and a hydrogen-like model with a calculated band mass of 0.12 free-electron masses binds it by roughly 0.015 eV.", "At a charge of +1, it has 4 Se at 2.68 to 2.71 Å, 3 Ag at 2.79 to 2.90 Å and 3 Ga at 3.00 to 3.14 Å.", "The remaining notes are on the crystal's structure and ground state.", "The crystal's relaxation began in space group Cc with 8 atoms in the primitive cell, and ended within 0.03 Å of the higher symmetry of space group I-42d.", "An estimate puts this formula's other structure higher. It rests on a stored DFT result in our DFT code's r²SCAN+rVV10."], "on_the_method": {"known_error": "This sort of defect wasn't checked systematically, but donors' levels deeper than 0.1 eV were 0.4 eV from measured ones on average, and anion vacancies' 0.6 eV; formation energies were 0.5 eV off for Schottky and Frenkel pairs, nearly all in halides, and a like calculation of neutral oxygen vacancies was 0.8 eV off."}}, "run_times": {"this_property": ["Our DFT code, r²SCAN single point, 2 runs (8 atoms): 10 s (60 k-points) and 26 s (200 k-points) on 4 vCPUs (AMD EPYC).", "Our DFT code, r²SCAN single point with band energies (8 atoms, 120 k-points, bands at 172 k-points): 15 s on 16 vCPUs (AMD EPYC).", "Our DFT code, r²SCAN single point with band energies, 2 runs (8 atoms): 17 s (5×5×5 k-mesh, bands at 4 k-points) and 19 s (120 k-points, bands at 5 k-points) on 4 vCPUs (AMD EPYC).", "Our DFT code, HSE06 single point with band energies (8 atoms, 75 k-points, bands at 3 k-points): 1.8 min on 16 vCPUs (AMD EPYC).", "Our DFT code, r²SCAN DFPT Γ-point phonons, permittivity and Born charges with their ground state (8 atoms, 120 k-points, further k-points of its own for the field's response): 1.8 min on 16 vCPUs (AMD EPYC).", "pydefect, finite-size charge corrections, 9 runs: 2 to 3 s each on 4 vCPUs, summing to 21 s.", "Its runs, timed or not, include those on the perfect crystal, and any on an element, but not those behind its hull of competing phases."]}}